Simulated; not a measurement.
{"title": "Later ligand exchange, on hydroxylated monoclinic HfO₂(-111), with 2.3 terminal OH and 2.3 bridging OH per nm²: first Hf(NEtMe)₄ binds at O–H and loses NEtMe as HNEtMe; and in this step the grafted group loses NEtMe as HNEtMe to another O–H", "sort": "later ligand exchange", "process": "Steps of this sort occur in a precursor's half-cycle of atomic layer deposition. These molecules and this surface are one of many combinations that were calculated for comparison, and need not be a working process.", "equation": "O–H* + O–Hf(NEtMe)₃* → (O)₂Hf(NEtMe)₂* + HNEtMe", "notation": "A star marks what is bound to the surface. The atoms before a grafted atom count the surface's hydrogens that its ligands have taken, and it may be bonded to more. NEtMe is ethylmethylamido.", "surface": "hydroxylated monoclinic HfO₂(-111), with 2.3 terminal OH and 2.3 bridging OH per nm², carrying the product of O–H* + Hf(NEtMe)₄ → O–Hf(NEtMe)₃* + HNEtMe. Its Hf atom is bonded to two O of the face's own", "molecules": ["Hf(NEtMe)₄, tetrakis(ethylmethylamido)hafnium (TEMAH)", "HNEtMe, ethylmethylamine"], "series": [{"series": "on several surfaces: first Hf(NEtMe)₄ binds at X–H and loses NEtMe as HNEtMe; and in this step the grafted group loses NEtMe as HNEtMe to another X–H", "what_changes": "the surface", "here": "hydroxylated monoclinic HfO₂(-111), with 2.3 terminal OH and 2.3 bridging OH per nm²"}, {"series": "on hydroxylated monoclinic HfO₂(-111), with 2.3 terminal OH and 2.3 bridging OH per nm²: first HfL₄ binds at O–H and loses L as HL; and in this step the grafted group loses L as HL to another O–H", "what_changes": "the ligand L", "here": "NEtMe"}, {"series": "on hydroxylated monoclinic HfO₂(-111), with 2.3 terminal OH and 2.3 bridging OH per nm²: Hf(NEtMe)₄ loses one NEtMe after another, the first as it arrives from the gas", "what_changes": "the number of ligands already lost", "here": 1}], "method": {"slab": "The slab was cut from the bulk crystal, with 3 trilayers, of which the lowest is held. Water was split on it, at places that were sought with the learned potential PET-MAD and ranked in r²SCAN+rVV10. Its back has the same ending, which is held too. The cell has r²SCAN+rVV10's own lattice constants. A terminal OH can lean over to bridge two Hf at almost no change of energy, so an adsorbate can move it. On the like face of ZrO₂ every OH is bridging. For this record DFT relaxed all but the 45 held atoms of the slab's 162 (Hf₃₇C₉H₃₅N₃O₇₈), in a periodic cell of 11.87 by 12.09 Å at 114° (1.31 nm²) that is 30 Å high.", "dft": "Plane-wave PAW DFT in our DFT code, with a cutoff of 540 eV (around which the plane waves fade out), the Γ point alone, Gaussian smearing of 0.01 eV and a dipole correction. Each gas is one molecule in a box, at the same cutoff. Structures were converged on r²SCAN+rVV10's own forces, to 0.03 eV/Å unless a doubt says otherwise, by our optimiser, in which a learned potential only chooses the next point. Each energy is then a single point with a search for lower electronic states, magnetic ones included. The values in HSE06-D3(BJ), rev-vdW-DF2, RPBE and ωB97M-V are such single points on r²SCAN+rVV10's structures, and not those methods' own minima or saddles. RPBE has no dispersion term, so can put a state that dispersion binds, as it does a large adsorbed molecule, far too high.", "search": "Paths were searched with the potential PET-MAD (PET-MAD-S 1.6, learned from r²SCAN without spin), with D3(BJ) added. From 24 choices of reacting atoms it relaxed 259 poses with the bonds half made, tried to climb from 33 of them to saddles, and drove the bonds from 20 other starts, and found 42 paths, repeats included. The choices were of these sorts: at an OH bonded to two Hf, with that group's own hydrogen; at an O atom bonded to three Hf, with the proton of a neighbour, an OH bonded to two Hf; with the proton of an OH bonded to two Hf, the Hf keeping the bonds that it has. A second learned potential made 192 further searches for saddles. 6 of the lowest paths were then tried in DFT. The record gives one that runs downhill from the gas if there is one, and otherwise the lowest, preferring those without side reactions. Each saddle has a negative curvature in DFT, and was followed down on both sides. A lower path, or another reaction altogether, may exist.", "zero_point_terms": "They are harmonic, from the vibrations of 18 atoms at and around the reacting bonds, with all the others held. Each is for r²SCAN+rVV10's own states, and needn't suit a method whose value is between others. None is given for a value whose free molecule isn't wholly among those atoms.", "warnings": "The optimiser's points go through the program's interface for dynamics, which can warn of a trajectory's energy whenever the search jumps to an unrelated structure. A real change of electronic state at a given structure shows against its single point, and is then listed as a doubt."}, "known_errors": ["This sort of step missed our check against measurements. Against 4 measured apparent activation energies, of silanes with silica's OH and of water with Al–CH₃, with zero-point terms added, r²SCAN+rVV10 was off by 0.27 eV on average (31% of their mean size), and too low in 2. On the same structures the error was 0.26 eV (30%) in HSE06-D3(BJ), 0.28 eV (33%) in rev-vdW-DF2, 0.48 eV (56%) in RPBE. Of 5 differences over 0.3 eV between those cases, r²SCAN+rVV10 had the right sign in 3, and was off by 0.45 eV (55%) on average. One reference was measured in supercritical CO₂, and one is our slope through two measured rates. No barrier of a metal precursor, or on a nitride, was checked. As a rough test of energies, one molecule's ligand exchanges in r²SCAN+rVV10 released this share of a whole cycle's measured heat, which includes the film's condensation: 72% for Al₂O₃.", "In 97 random steps of this kind, searched with one potential, a second search with twice the tries found a path more than 0.1 eV lower, or one with no barrier, in 16, where barriers averaged 0.9 eV. Three slower ones hadn't ended, and neither search can find a mechanism that wasn't among its routes.", "On our structures, mostly of non-metals, VASP's single points repeated 133 of r²SCAN+rVV10's barriers to 0.008 eV on average (1% of their mean size), and 159 reaction energies to 0.012 eV (1%). A finer k-mesh moved such values by under 0.01 eV on average (under 1%), and by 0.17 eV at most.", "Energies are electronic ones, extrapolated to no smearing, with no zero-point, thermal or entropy terms and no spin–orbit coupling. They hold for this slab and coverage, and the slab's size wasn't varied for this case."], "doubts": ["Some of these results are doubtful; see the notes after them."], "reacting_bonds": {"site_and_mechanism": "with the proton of an OH bonded to two Hf, the Hf keeping the bonds that it has", "bonds_to_form": ["H119–N141"], "bonds_to_break": ["O116–H119"], "bonds_free_to_break_or_stay": ["Hf100–N141", "Hf126–N141"]}, "outcome": "One saddle was found on the path. The path's largest rise is from the surface before the step to the products apart.", "values": [{"quantity": "barrier", "definition": "The energy of the saddle less that of the surface before the step. The path itself starts 0.94 eV above the latter, and no barrier between those two was calculated.", "eV": {"r²SCAN+rVV10": 1.16, "HSE06-D3(BJ)": 1.22, "rev-vdW-DF2": 1.03, "RPBE": 0.92, "ωB97M-V": 1.28}, "agreement": "The slab's 4 methods with dispersion span 0.25 eV, or 22% of r²SCAN+rVV10's value.", "zero_point_term_to_add_eV": {"r²SCAN+rVV10": -0.14}}, {"quantity": "reverse barrier", "definition": "The energy of the saddle less that of the path's end.", "eV": {"r²SCAN+rVV10": 0.46, "HSE06-D3(BJ)": 0.48, "rev-vdW-DF2": 0.47, "RPBE": 0.62, "ωB97M-V": 0.55}, "agreement": "The slab's 4 methods with dispersion span 0.09 eV, or 20% of r²SCAN+rVV10's value.", "zero_point_term_to_add_eV": {"r²SCAN+rVV10": -0.19}}, {"quantity": "largest rise", "definition": "Each method's own largest rise from one state to a later one, between the reactants and the products, among the states that it calculated. In r²SCAN+rVV10 it's from the surface before the step to the products apart.", "eV": {"r²SCAN+rVV10": 1.58, "HSE06-D3(BJ)": 1.6, "rev-vdW-DF2": 1.32, "RPBE": 0.92, "ωB97M-V": 1.75}, "agreement": "The slab's 4 methods with dispersion span 0.43 eV, or 27% of r²SCAN+rVV10's value."}, {"quantity": "reaction energy", "definition": "The energy of the products apart less that of the surface before the step. It's negative where the step releases energy. The surface after was relaxed from this path's end, and may not be in its lowest form.", "eV": {"r²SCAN+rVV10": 1.58, "HSE06-D3(BJ)": 1.6, "rev-vdW-DF2": 1.32, "RPBE": 0.11, "ωB97M-V": 1.75}, "agreement": "The slab's 4 methods with dispersion agree on the sign, and span 0.43 eV, or 27% of r²SCAN+rVV10's value. RPBE, without dispersion, has the same sign as r²SCAN+rVV10."}, {"quantity": "reaction energy to the lowest product found", "definition": "The same equation's energy, to the lowest product of a separate search over sites and conformers, which a learned potential proposed and DFT relaxed. No path to that product was calculated. This case's series take this value. Its route or site, before it relaxed: at an OH bonded to two Hf, with that group's own hydrogen. In it Hf107 is bonded to O83, O96, O109, O116, O85 and O114; O115 is bonded to Hf126, Hf108 and Hf92; Hf126 is bonded to O121, N153, O115, N141 and O112.", "eV": {"r²SCAN+rVV10": 1.03, "HSE06-D3(BJ)": 1.04, "rev-vdW-DF2": 0.78, "RPBE": -0.52, "ωB97M-V": 1.07}, "agreement": "The slab's 4 methods with dispersion agree on the sign, and span 0.29 eV, or 28% of r²SCAN+rVV10's value. RPBE, without dispersion, has the opposite sign to r²SCAN+rVV10."}, {"quantity": "reaction energy before anything leaves", "definition": "The energy of the path's end less that of the surface before the step.", "eV": {"r²SCAN+rVV10": 0.69, "HSE06-D3(BJ)": 0.74, "rev-vdW-DF2": 0.56, "RPBE": 0.3, "ωB97M-V": 0.73}, "agreement": "The slab's 4 methods with dispersion agree on the sign, and span 0.18 eV, or 26% of r²SCAN+rVV10's value. RPBE, without dispersion, has the same sign as r²SCAN+rVV10.", "zero_point_term_to_add_eV": {"r²SCAN+rVV10": 0.04}}, {"quantity": "desorption energy of what leaves", "definition": "The energy of the products apart less that of the path's end. It includes the surface's relaxation afterwards, and no barrier to it was searched for.", "eV": {"r²SCAN+rVV10": 0.89, "HSE06-D3(BJ)": 0.86, "rev-vdW-DF2": 0.76, "RPBE": -0.19, "ωB97M-V": 1.02}, "agreement": "The slab's 4 methods with dispersion agree on the sign, and span 0.26 eV, or 29% of r²SCAN+rVV10's value. RPBE, without dispersion, has the opposite sign to r²SCAN+rVV10."}], "rate_constants": {"about": "log₁₀ of rates in s⁻¹ over one saddle at one site, by harmonic transition-state theory. Each takes its method's energies, and r²SCAN+rVV10's quantum vibrations of the atoms that the zero-point terms cover, with those under 50 cm⁻¹ raised to that. The spread is that of the methods with dispersion. It isn't the whole error, since tunnelling, other paths, anharmonic motion and the other atoms' entropy are left out. None is given where a barrier is too low for the theory, or from a molecule that the method binds by under 3kT. They haven't been checked against measurements, and aren't rates of growth or etching.", "tables": [{"of": "From the surface before the step over the saddle. The products lie above this saddle, so the whole step can be far slower.", "rates": [{"celsius": 100, "log10_per_second": {"r²SCAN+rVV10": -0.7, "HSE06-D3(BJ)": -1.6, "rev-vdW-DF2": 1.0, "RPBE": 2.6, "ωB97M-V": -2.4}, "spread_in_decades": 3.4}, {"celsius": 200, "log10_per_second": {"r²SCAN+rVV10": 2.3, "HSE06-D3(BJ)": 1.6, "rev-vdW-DF2": 3.6, "RPBE": 4.9, "ωB97M-V": 1.0}, "spread_in_decades": 2.6}, {"celsius": 300, "log10_per_second": {"r²SCAN+rVV10": 4.3, "HSE06-D3(BJ)": 3.7, "rev-vdW-DF2": 5.3, "RPBE": 6.4, "ωB97M-V": 3.2}, "spread_in_decades": 2.1}, {"celsius": 400, "log10_per_second": {"r²SCAN+rVV10": 5.7, "HSE06-D3(BJ)": 5.1, "rev-vdW-DF2": 6.6, "RPBE": 7.4, "ωB97M-V": 4.7}, "spread_in_decades": 1.9}]}, {"of": "Backwards from the path's end over the saddle. The molecule can desorb instead, so this doesn't rank gases by how readily they react.", "rates": [{"celsius": 100, "log10_per_second": {"r²SCAN+rVV10": 8.8, "HSE06-D3(BJ)": 8.6, "rev-vdW-DF2": 8.7, "RPBE": null, "ωB97M-V": 7.6}, "spread_in_decades": 1.2}, {"celsius": 200, "log10_per_second": {"r²SCAN+rVV10": 9.7, "HSE06-D3(BJ)": 9.5, "rev-vdW-DF2": 9.6, "RPBE": null, "ωB97M-V": 8.7}, "spread_in_decades": 1.0}, {"celsius": 300, "log10_per_second": {"r²SCAN+rVV10": 10.3, "HSE06-D3(BJ)": 10.1, "rev-vdW-DF2": 10.2, "RPBE": null, "ωB97M-V": 9.5}, "spread_in_decades": 0.8}, {"celsius": 400, "log10_per_second": {"r²SCAN+rVV10": 10.7, "HSE06-D3(BJ)": 10.5, "rev-vdW-DF2": 10.6, "RPBE": null, "ωB97M-V": 10.0}, "spread_in_decades": 0.7}]}]}, "states": {"about": "All of these are r²SCAN+rVV10's, unless a key names another method. An atom's number is its place in the cell, and a bonded neighbour is any atom within about 1.3 times the sum of the covalent radii, which at a saddle can be a mere contact. Energies count from the surface before the step, with any arriving gas far away. An imaginary wavenumber is from DFT's curvature along a direction that the optimiser's model gave, so its size is a lower limit. A slab's gap and edges are those of the whole thin slab at its k-points, surface states and underside included, so they aren't the material's own. Where a molecule has no bound empty level, its LUMO is a state of its box. The dipole is the whole cell's, and is positive where its positive end is on top.", "in_order": [{"state": "the surface before the step", "is": "a minimum", "energy_eV": 0.0, "lengths_Å": {"H119–N141": 4.84, "O116–H119": 0.99, "Hf100–N141": 2.38, "Hf126–N141": 2.17}, "bonded_neighbours_Å": {"Hf100": "O79 2.08, O94 2.10, O112 2.11, O103 2.12, O109 2.20, O88 2.27, N141 2.38", "O116": "H119 0.99, Hf91 2.12, Hf107 2.17", "H119": "O116 0.99", "Hf126": "O121 1.92, O109 2.20, N153 2.06, N141 2.17, N129 2.21, C142 2.64", "N141": "C142 1.48, C140 1.48, Hf126 2.17, Hf100 2.38"}, "bader_charges_e": {"Hf100": 2.71, "O116": -1.32, "H119": 0.63, "Hf126": 2.5, "N141": -1.27}, "gap_eV": {"r²SCAN+rVV10": 3.39, "HSE06-D3(BJ)": 4.38}, "band_edges_from_the_vacuum_eV": {"r²SCAN+rVV10": {"highest_filled": -4.95, "lowest_empty": -1.55}, "HSE06-D3(BJ)": {"highest_filled": -5.55, "lowest_empty": -1.18}}, "dipole_e_Å": 0.48}, {"state": "the path's start", "is": "a minimum", "energy_eV": 0.94, "lengths_Å": {"H119–N141": 2.15, "O116–H119": 0.98, "Hf100–N141": 3.66, "Hf126–N141": 2.07}, "other_bonds_since_the_reactants": "Hf106–O122, Hf126–C140 and Hf126–H147 formed, and Hf126–C142 parted"}, {"state": "the saddle", "is": "a saddle", "energy_eV": 1.16, "lengths_Å": {"H119–N141": 1.37, "O116–H119": 1.18, "Hf100–N141": 3.64, "Hf126–N141": 2.2}, "angles_deg": {"O116–H119–N141": 167, "Hf100–N141–H119": 71, "Hf126–N141–H119": 95}, "imaginary_wavenumber_per_cm": 826, "bonded_neighbours_Å": {"Hf100": "O79 1.96, O103 2.07, O112 2.08, O94 2.10, O109 2.20, O88 2.24", "O116": "H119 1.18, Hf91 2.07, Hf107 2.12", "H119": "O116 1.18", "Hf126": "O121 1.98, O109 2.21, N153 2.05, N129 2.10, N141 2.20, H147 2.24, C140 2.67", "N141": "C142 1.46, C140 1.47, Hf126 2.20"}, "bader_charges_e": {"Hf100": 2.67, "O116": -1.3, "H119": 0.57, "Hf126": 2.52, "N141": -1.23}, "gap_eV": {"r²SCAN+rVV10": 3.49, "HSE06-D3(BJ)": 4.44}, "dipole_e_Å": 0.56, "other_bonds_since_the_reactants": "Hf106–O122, Hf126–C140 and Hf126–H147 formed, and Hf126–C142 parted"}, {"state": "the path's end", "is": "a minimum", "energy_eV": 0.69, "lengths_Å": {"H119–N141": 1.03, "O116–H119": 2.15, "Hf100–N141": 3.52, "Hf126–N141": 2.31}, "bonded_neighbours_Å": {"Hf100": "O79 1.95, O112 2.07, O103 2.08, O94 2.09, O109 2.17, O88 2.25", "O116": "Hf91 1.98, Hf107 2.01", "H119": "N141 1.03", "Hf126": "O121 1.95, O109 2.14, N153 2.06, N129 2.08, N141 2.31", "N141": "H119 1.03, C142 1.47, C140 1.49, Hf126 2.31"}, "bader_charges_e": {"Hf100": 2.66, "O116": -1.28, "H119": 0.44, "Hf126": 2.51, "N141": -1.16}, "gap_eV": {"r²SCAN+rVV10": 3.67, "HSE06-D3(BJ)": 4.58}, "dipole_e_Å": 0.76, "other_bonds_since_the_reactants": "Hf106–O122 formed, and Hf126–C142 parted"}, {"state": "the surface after the step", "is": "a minimum", "bonded_neighbours_Å": {"Hf100": "O79 1.96, O112 2.06, O94 2.06, O103 2.06, O109 2.21, O88 2.28", "O116": "Hf91 1.97, Hf107 2.00", "Hf126": "O121 1.90, O109 1.96, N153 2.03, N129 2.11, C154 2.79"}, "bader_charges_e": {"Hf100": 2.66, "O116": -1.27, "Hf126": 2.43}, "gap_eV": {"r²SCAN+rVV10": 4.19, "HSE06-D3(BJ)": 5.06}, "band_edges_from_the_vacuum_eV": {"r²SCAN+rVV10": {"highest_filled": -5.42, "lowest_empty": -1.23}, "HSE06-D3(BJ)": {"highest_filled": -6.01, "lowest_empty": -0.95}}, "dipole_e_Å": 0.71, "other_bonds_since_the_reactants": "Hf106–O122 formed"}, {"state": "the leaving gas", "is": "a molecule of C₃H₉N", "lengths_Å": {"H119–N141": 1.01}, "bonded_neighbours_Å": {"H119": "N141 1.01", "N141": "H119 1.01, C142 1.45, C140 1.45"}, "bader_charges_e": {"H119": 0.33, "N141": -1.03}, "homo_lumo_gap_eV": {"r²SCAN+rVV10": 5.15, "HSE06-D3(BJ)": 5.6}}]}, "structures": {"about": "Positions in Å of the reacting groups and the atoms that hold them, with the vacuum along +z. The slab is periodic in its plane, so two bonded atoms may be printed a cell apart. The minima and saddles are r²SCAN+rVV10's.", "the path's start": "O79 -1.05 6.66 12.83; O88 -3.14 7.38 14.07; Hf91 2.13 9.04 14.50; O94 -0.03 5.04 14.81; Hf100 -1.08 6.86 14.79; O103 0.92 7.42 14.98; Hf107 -0.59 10.92 15.21; O109 -1.48 8.90 15.54; O112 -2.36 5.40 15.54; O116 1.08 9.88 16.15; H119 0.74 9.15 16.71; O121 -3.72 8.76 16.76; Hf126 -2.00 9.02 17.75; N129 -1.30 11.03 17.62; C139 -0.88 5.62 18.96; C140 -0.76 6.64 17.83; N141 -0.28 7.96 18.19; C142 0.99 7.97 18.88; H143 -1.48 6.03 19.77; H144 0.10 5.34 19.33; H145 -1.37 4.71 18.59; H146 -0.13 6.17 17.05; H147 -1.79 6.72 17.40; H148 1.31 9.00 19.05; H149 1.77 7.46 18.30; H150 0.94 7.47 19.86; N153 -2.97 8.75 19.54", "the saddle": "O79 -1.07 6.64 12.82; O88 -3.14 7.38 14.07; Hf91 2.10 9.07 14.56; O94 -0.03 5.04 14.82; Hf100 -1.08 6.85 14.77; O103 0.91 7.41 14.90; Hf107 -0.55 10.92 15.21; O109 -1.50 8.86 15.55; O112 -2.36 5.42 15.57; O116 1.01 9.82 16.15; H119 0.59 9.00 16.88; O121 -3.74 8.88 16.78; Hf126 -1.99 9.04 17.69; N129 -1.42 11.06 17.65; C139 -0.40 5.97 18.93; C140 -0.40 6.89 17.72; N141 0.06 8.28 17.92; C142 1.12 8.39 18.91; H143 -0.94 6.40 19.76; H144 0.63 5.74 19.23; H145 -0.87 5.02 18.65; H146 0.17 6.39 16.93; H147 -1.47 6.88 17.38; H148 1.45 9.43 18.95; H149 2.00 7.79 18.63; H150 0.81 8.10 19.92; N153 -2.68 8.43 19.51", "the path's end": "O79 -1.06 6.65 12.81; O88 -3.14 7.38 14.06; Hf91 2.06 9.11 14.61; O94 -0.02 5.02 14.83; Hf100 -1.08 6.82 14.76; O103 0.90 7.40 15.01; Hf107 -0.49 10.92 15.23; O109 -1.49 8.78 15.60; O112 -2.36 5.41 15.55; O116 1.05 9.95 16.10; H119 0.45 8.11 17.04; O121 -3.75 8.95 16.81; Hf126 -2.00 9.03 17.67; N129 -1.43 11.03 17.70; C139 -0.63 5.73 19.14; C140 -0.59 6.52 17.85; N141 -0.01 7.89 17.93; C142 1.02 8.07 18.97; H143 -1.13 6.27 19.93; H144 0.38 5.46 19.45; H145 -1.17 4.80 18.95; H146 -0.04 5.94 17.11; H147 -1.64 6.60 17.49; H148 1.46 9.06 18.83; H149 1.81 7.33 18.87; H150 0.58 8.00 19.96; N153 -2.64 8.36 19.50"}, "notes_on_the_results": {"doubts": ["The path's start lies 0.94 eV above the surface before the step. No path up to it was converged, so a higher saddle may lie there.", "This path's product lies 0.5 eV above the lowest that was found in r²SCAN+rVV10, so the rise to it is this path's alone, and the step's may be far lower."]}, "run_times": ["search for the lowest product with the learned potential PET-MAD and D3(BJ), 2 runs (162 to 175 atoms): 834 to 1,276 s each on 16 vCPUs (AMD EPYC).", "first guesses at the step's saddles with the learned potential PET-MAD and D3(BJ), 2 runs (162 to 175 atoms): 739 to 853 s each on 16 vCPUs (Intel Xeon).", "relaxations with a learned potential, and not DFT, 2 runs (149 to 162 atoms): 25 to 66 s each on one shared H100.", "checks of the proposed structures with the learned potential PET-MAD and D3(BJ), 3 runs (162 to 175 atoms): 88 to 351 s each on 8 vCPUs (AMD EPYC).", "r²SCAN+rVV10 relaxation in our DFT code, with the learned potential PET-MAD choosing the steps, 11 runs (126 to 162 atoms): 44 to 349 s each on 16 vCPUs (AMD EPYC).", "r²SCAN+rVV10 single point in our DFT code, with a search for lower electronic states, 15 runs (126 to 162 atoms): 99 to 449 s each on 16 vCPUs (AMD EPYC).", "r²SCAN+rVV10 relaxation of a molecule in our DFT code, with the learned potential PET-MAD choosing the steps (49 atoms): 60 s on 16 vCPUs (AMD EPYC).", "r²SCAN+rVV10 single point of a molecule in our DFT code, with a search for lower electronic states (49 atoms): 68 s on 16 vCPUs (AMD EPYC).", "search for the step's paths with the learned potential PET-MAD and D3(BJ) (162 atoms): 6,978 s on 16 vCPUs (AMD EPYC).", "searches for saddles and their ends with a learned potential, and not DFT, 3 runs (162 atoms): 26 to 308 s each on one shared H100.", "turning groups about their bonds, with no energies: 4 s on 4 vCPUs (AMD EPYC).", "r²SCAN+rVV10 search for saddles and their ends in our DFT code, with the learned potential PET-MAD choosing the steps (162 atoms): 1,949 s on 16 vCPUs (AMD EPYC).", "r²SCAN+rVV10 relaxation of a molecule in our DFT code, with the learned potential PET-MAD choosing the steps, 2 runs (13 atoms): 36 to 37 s each on 8 vCPUs (AMD EPYC).", "r²SCAN+rVV10 single point of a molecule in our DFT code, with a search for lower electronic states, 2 runs (13 atoms): 40 to 43 s each on 8 vCPUs (AMD EPYC).", "rev-vdW-DF2 single point in our DFT code, with a search for lower electronic states, 2 runs (149 to 162 atoms): 94 to 108 s each on 16 vCPUs (AMD EPYC).", "RPBE single point in our DFT code, with a search for lower electronic states, 2 runs (149 to 162 atoms): 87 to 89 s each on 16 vCPUs (AMD EPYC).", "HSE06-D3(BJ) single point in our DFT code, with a search for lower electronic states, 2 runs (149 to 162 atoms): 23 to 25 s each on one H200.", "ωB97M-V single point in our DFT code, with a search for lower electronic states, 2 runs (149 to 162 atoms): 52 to 60 s each on one H200.", "rev-vdW-DF2 single point of a molecule in our DFT code, with a search for lower electronic states (13 atoms): 28 s on 8 vCPUs (AMD EPYC).", "RPBE single point of a molecule in our DFT code, with a search for lower electronic states (13 atoms): 16 s on 8 vCPUs (AMD EPYC).", "HSE06-D3(BJ) single point of a molecule in our DFT code, with a search for lower electronic states (13 atoms): 37 s on 8 vCPUs (AMD EPYC).", "ωB97M-V single point of a molecule in our DFT code, with a search for lower electronic states (13 atoms): 92 s on 8 vCPUs (AMD EPYC).", "rev-vdW-DF2 single points on 3 structures in our DFT code, with a search for lower electronic states (162 atoms): 394 s on 16 vCPUs (AMD EPYC).", "RPBE single points on 3 structures in our DFT code, with a search for lower electronic states (162 atoms): 260 s on 16 vCPUs (AMD EPYC).", "HSE06-D3(BJ) single points on 3 structures in our DFT code, with a search for lower electronic states (162 atoms): 71 s on one H200.", "ωB97M-V single points on 3 structures in our DFT code, with a search for lower electronic states (162 atoms): 167 s on one H200.", "r²SCAN+rVV10 force constants by finite differences in our DFT code, 4 runs (149 to 162 atoms): 926 to 1,850 s each on 16 vCPUs (AMD EPYC).", "r²SCAN+rVV10 force constants by finite differences in our DFT code (13 atoms): 270 s on 8 vCPUs (AMD EPYC)."]}